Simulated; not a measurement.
{"formula": "HfSnO4", "space_group": "I4_1md", "property": "electric field gradients and quadrupole couplings", "method": {"name": "r²SCAN", "program": "dft", "known_error": "In our tests on 74 crystals, 83 quadrupole couplings of various elements lay typically 10% from the measured ones, and within 25% four times in five, though small ones can be far off."}, "notes": ["The gradients are for atoms at rest. Vzz is the tensor's principal value of largest size. A coupling is the size of eQVzz/h, for the isotope's tabulated quadrupole moment Q (Stone, IAEA, INDC(NDS)-0833, 2021). A site's number counts its element's sites in the structure's order.", "Spin–orbit coupling is left out, which can move the gradients at and beside Hf and Sn. In our tests it moved some heavy elements' by next to nothing, and Bi's in Bi₂Se₃ by over half.", "The remaining notes are on the crystal's structure and ground state.", "The gap in r²SCAN is typically 20 to 30% too narrow, by our tests."], "caution": "Some of these results are doubtful; see the notes after them.", "structure": {"cell": {"a": 6.788, "c": 6.439}, "sites": [["Hf", "4a", 0, 0, 0], ["Sn", "4a", 0, 0, 0.4966], ["O", "8b", 0, 0.1952, 0.7461], ["O", "8b", 0, 0.1949, 0.25]], "relaxed_in": "r²SCAN", "starting_structure": "a calculated one from the Alexandria database"}, "values": {"sites": {"Hf": {"Vzz_1e21_V_per_m2": 22.6, "asymmetry": 0.22, "isotope": "177Hf", "quadrupole_coupling_size_MHz": 1839, "highest_NQR_line_MHz": 392}, "Sn": {"Vzz_1e21_V_per_m2": 3.81, "asymmetry": 0.6}, "O1": {"Vzz_1e21_V_per_m2": 7.52, "asymmetry": 0.95, "Vzz_axis": "at 27° to its shortest bond (to Sn)", "isotope": "17O", "quadrupole_coupling_size_MHz": 4.65, "highest_NQR_line_MHz": 1.24}, "O2": {"Vzz_1e21_V_per_m2": 5.53, "asymmetry": 0.56, "Vzz_axis": "towards a neighbouring Sn", "isotope": "17O", "quadrupole_coupling_size_MHz": 3.42, "highest_NQR_line_MHz": 0.973}}}, "ground_state": {"method": "r²SCAN", "program": "dft", "energy_above_hull_meV_per_atom": 50, "magnetic_order": "none"}, "notes_on_the_results": {"notes": ["By Löwdin's projections, O1's p orbital along the axis of Vzz holds 1.57 electrons, and the two across it 1.76 each on average; O2's p orbital along the axis of Vzz holds 1.60 electrons, and the two across it 1.73 each on average. These counts move charge from anions to cations, so they compare only between sites with like neighbours, and to about 0.03 electron. In our tests an imbalance of under 0.2 electron followed the gradient poorly.", "Where the asymmetry is near 1, Vzz's sign and axis say little.", "The remaining notes are on the crystal's structure and ground state.", "Learned potentials relaxed some other structures of this formula and put them higher, and DFT didn't calculate them, so one may still be lower."]}, "run_times": {"this_property": ["r²SCAN single point with electric field gradients (12 atoms, 256 k-points): 17 s on 4 vCPUs (AMD EPYC).", "r²SCAN single point (12 atoms, 256 k-points): 20 s on 4 vCPUs (AMD EPYC).", "Together these used 2.5 vCPU-minutes."]}}